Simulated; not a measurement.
{"material": "amorphous SiO₂/largely crystalline HfO₂ with an oxide layer of 50% Al and 50% Ca", "family": "dipole layers between amorphous silica and largely crystalline hafnia", "design": {"dopant": "Ca", "codopant": "Al", "share": 50}, "added_cations_1e14_per_cm2": {"Al": 3.63, "Ca": 3.63}, "method": "Learned potentials made this structure. NEP89 quenched the two films, and PET-MAD relaxed them, and then, with every mass set to 25 u, melted the middle of the stack at 5000 K, held it at 3200 K for 4.5 ps, cooled it to 1400 K in 9 ps and then to 100 K, and relaxed it. r²SCAN at 500 eV (PAW, Γ point, dipole correction) then relaxed it for up to 12 steps, towards 0.12 eV/Å. Atoms tagged 0 stayed where the potentials put them, and those tagged 2 moved as one body. The undoped stacks' and crystalline oxides' values were calculated beforehand in the DFT code, with the same PAW files. A threshold shift is the vacuum step of a blank, which is the same stack with a layer of HfO₂, less this stack's.", "check_against_measurements": "This method missed its check: for six elements, differences between mean shifts were 0.32 V off, where 0.25 was allowed and predicting no change gives 0.44. That supports a large change's direction, and not its size. The other quantities are unchecked. Measured with Al alone, in other stacks: +40 mV for each 10¹⁴/cm² (Suarez-Segovia et al., IEEE Electron Device Letters), and +0.12 V for 0.56 nm of its oxide (Zheng et al., IEEE Transactions on Electron Devices, 2022). No measured shift was compared for Ca.", "limits": "There is no silicon channel, gate metal or fixed charge, and the layer was put at the interface by hand. The potentials have no explicit long-range electrostatics. PET-MAD's energies favour large dipoles more than r²SCAN's do, so it probably exaggerates differences between layers. The slab's free faces can set its gap. The melt's height is fixed by an assumed volume for each oxide, which the added thickness mostly repeats.", "note": "This is one small glass. Its step scatters from glass to glass by 0.6 to 1.2 V, depending on the layer, so only the mean of many is a prediction. A state's shares are as the DFT code divides it among the atoms, and another division would give other shares.", "zero_of_the_shifts": "The blank only adds HfO₂ to HfO₂, which should shift nothing, yet its vacuum step lies 0.26 ± 0.05 V from that of the stack with no layer, for an unknown cause. So the zero of these shifts is unsure by about that much, and those from the blank were mostly more negative than the measured ones.", "threshold_shift_of_all_cells_V": {"mean": -0.407, "standard_error": 0.08, "cells": 128, "mean_from_the_stack_with_no_layer": -0.143}, "r2SCAN": {"vacuum_step_hafnia_less_silica_eV": -1.156, "slab_gap_eV": 4.353, "highest_filled_state_shares": {"O": 0.93, "Si": 0.0, "Hf": 0.04, "Ca": 0.02, "Al": 0.01}, "lowest_empty_state_shares": {"O": 0.41, "Si": 0.0, "Hf": 0.59, "Ca": 0.0, "Al": 0.0}, "threshold_shift_V": -0.437, "largest_force_left_eV_per_angstrom": 0.07, "dopants": {"Al": {"effective_coordination_number": 3.91, "oxygen_bond_angstrom": 1.763, "share_of_its_oxygens_on_Si": 0.6, "share_of_its_oxygens_on_Hf": 0.33}, "Ca": {"effective_coordination_number": 5.0, "oxygen_bond_angstrom": 2.36, "share_of_its_oxygens_on_Si": 0.29, "share_of_its_oxygens_on_Hf": 0.76}}, "Si_O_Si_bridges": 42, "oxygens_on_one_Si": 12, "O_O_bonds": 0}, "structure_from_the_learned_potentials": {"cell_angstrom": [10.5, 10.5, 29.0], "elements": "O O O Si O O Si O O Si Si Si O O Si Si O Si O Si O Si Si Si O O Si O Si O O O Si Si O O Si O O Si O O Si O O O O O O O O O O Si O Si Si O O Si O O O O O O O O Si O O O O O O O Hf Hf Hf Hf Hf Hf O Hf O Hf O O O O Hf O Hf O O O Hf O O Hf O O O O O O Hf Hf O O O O Hf Hf O O O O O O O O O O Hf O O O O O Hf Hf Hf Hf O Hf O Hf O O O O O Hf Ca Ca O O Al O Ca O O Al O Al O Al Ca O O O", "tags": "100100001000001110111101111100100010100001000010111100110001100001110101211222212111111212221122221122111111212121212111212221212211222212121221111111111111111111", "positions_angstrom": [[9.956, 2.14, 15.584], [1.394, 6.51, 7.668], [8.62, 4.161, 5.411], [10.109, 9.022, 12.594], [8.257, 10.079, 8.951], [5.277, 7.773, 5.883], [3.845, 8.242, 6.451], [9.301, 0.424, 6.849], [5.131, 8.609, 10.12], [4.896, 7.31, 9.161], [1.675, 0.043, 9.036], [8.517, 4.153, 8.539], [9.757, 8.275, 7.582], [2.667, 0.768, 8.0], [8.264, 10.056, 10.561], [6.841, 2.321, 11.446], [7.853, 3.47, 11.99], [6.628, 7.547, 6.737], [4.45, 6.155, 10.205], [4.357, 2.27, 13.569], [4.02, 1.975, 10.116], [7.439, 7.799, 12.268], [4.367, 3.67, 6.454], [4.8, 8.842, 11.656], [9.73, 9.922, 11.286], [0.748, 9.746, 13.482], [8.367, 4.944, 11.512], [9.604, 9.049, 15.801], [2.022, 5.938, 6.286], [6.277, 7.185, 8.304], [7.577, 8.622, 10.89], [3.202, 4.806, 6.319], [3.911, 0.792, 6.989], [8.727, 9.536, 7.5], [6.419, 2.682, 9.902], [3.847, 7.892, 8.055], [8.393, 8.418, 16.602], [3.892, 2.138, 6.031], [4.679, 3.568, 8.043], [0.535, 7.675, 8.389], [0.061, 2.708, 6.58], [7.443, 6.197, 12.08], [7.195, 4.681, 6.081], [7.486, 8.92, 6.669], [1.434, 8.998, 8.633], [0.747, 5.16, 5.569], [7.039, 7.766, 16.059], [3.81, 9.864, 6.208], [10.473, 7.082, 9.756], [7.5, 0.819, 11.283], [5.908, 8.294, 12.754], [5.595, 2.405, 12.484], [7.202, 4.192, 7.619], [10.064, 4.243, 6.23], [8.704, 8.353, 13.156], [3.476, 6.221, 11.538], [5.148, 2.332, 8.972], [7.341, 6.294, 6.02], [0.371, 0.977, 8.835], [3.422, 1.013, 11.25], [2.204, 0.166, 10.58], [2.702, 7.331, 5.696], [9.688, 4.899, 7.682], [8.979, 2.593, 8.656], [5.714, 4.137, 5.603], [2.065, 5.677, 11.126], [3.079, 1.812, 12.619], [8.241, 4.932, 9.899], [9.943, 1.676, 7.704], [3.362, 7.98, 11.859], [5.21, 1.019, 7.985], [4.448, 10.379, 11.876], [9.991, 0.816, 23.589], [10.02, 9.547, 19.86], [1.345, 4.402, 17.95], [1.242, 3.21, 21.573], [2.994, 4.627, 22.054], [1.242, 1.964, 23.161], [8.248, 7.209, 23.164], [10.064, 5.592, 18.161], [6.494, 4.628, 22.054], [8.061, 3.352, 19.522], [3.053, 7.159, 19.54], [8.373, 8.207, 19.499], [1.168, 6.92, 17.832], [3.005, 0.442, 18.339], [6.59, 7.13, 19.017], [8.253, 8.458, 21.582], [7.029, 1.199, 16.497], [1.244, 5.737, 21.774], [9.995, 9.873, 22.067], [1.245, 8.459, 21.581], [1.458, 3.078, 19.44], [1.583, 9.551, 17.726], [9.998, 8.505, 23.544], [2.993, 8.507, 23.537], [8.243, 1.962, 23.159], [2.992, 3.259, 23.529], [4.659, 1.82, 17.623], [6.198, 5.812, 17.094], [9.992, 3.258, 23.534], [4.743, 0.489, 21.77], [8.908, 2.189, 18.146], [6.537, 9.576, 19.938], [10.006, 6.953, 19.815], [4.724, 4.597, 17.905], [4.863, 8.174, 19.327], [2.984, 5.785, 17.961], [4.745, 5.741, 21.766], [3.012, 4.416, 19.847], [6.491, 3.258, 23.525], [4.537, 7.136, 17.491], [2.991, 9.875, 22.063], [6.468, 0.383, 18.218], [2.998, 6.064, 23.582], [6.374, 4.387, 20.019], [8.245, 0.485, 21.775], [10.031, 4.149, 19.83], [9.834, 4.765, 16.271], [3.159, 1.888, 19.769], [2.993, 0.819, 23.585], [8.024, 4.759, 18.035], [1.241, 0.487, 21.776], [4.741, 3.215, 21.571], [6.493, 9.876, 22.062], [6.51, 1.929, 19.482], [6.495, 6.065, 23.582], [2.898, 8.339, 14.541], [8.249, 3.209, 21.573], [8.246, 5.738, 21.77], [8.553, 3.182, 16.403], [4.783, 3.18, 19.402], [4.742, 1.964, 23.155], [4.746, 7.211, 23.16], [9.994, 6.063, 23.586], [9.995, 4.624, 22.059], [1.437, 1.722, 17.929], [1.245, 7.21, 23.165], [8.047, 9.545, 17.826], [6.496, 8.507, 23.534], [2.93, 9.69, 19.928], [4.744, 8.463, 21.578], [6.491, 0.818, 23.583], [1.222, 8.31, 19.422], [10.124, 0.462, 17.122], [1.163, 8.109, 15.928], [3.806, 3.524, 14.438], [8.967, 7.272, 17.619], [0.471, 6.299, 11.19], [6.557, 3.723, 16.076], [1.222, 3.603, 15.731], [5.355, 6.0, 15.317], [4.868, 1.301, 14.756], [2.071, 8.589, 13.083], [0.648, 7.712, 12.305], [5.614, 2.195, 16.091], [9.874, 5.207, 11.947], [3.939, 5.268, 14.629], [4.961, 8.288, 15.37], [2.666, 5.546, 15.863], [4.78, 9.748, 17.938], [4.023, 5.72, 12.919]]}, "structure_after_r2SCAN": {"cell_angstrom": [10.5, 10.5, 29.0], "elements": "O O O Si O O Si O O Si Si Si O O Si Si O Si O Si O Si Si Si O O Si O Si O O O Si Si O O Si O O Si O O Si O O O O O O O O O O Si O Si Si O O Si O O O O O O O O Si O O O O O O O Hf Hf Hf Hf Hf Hf O Hf O Hf O O O O Hf O Hf O O O Hf O O Hf O O O O O O Hf Hf O O O O Hf Hf O O O O O O O O O O Hf O O O O O Hf Hf Hf Hf O Hf O Hf O O O O O Hf Ca Ca O O Al O Ca O O Al O Al O Al Ca O O O", "tags": "100100001000001110111101111100100010100001000010111100110001100001110101211222212111111212221122221122111111212121212111212221212211222212121221111111111111111111", "positions_angstrom": [[10.31, 1.676, 15.338], [1.394, 6.51, 7.668], [8.62, 4.161, 5.411], [10.209, 9.018, 12.576], [8.257, 10.079, 8.951], [5.277, 7.773, 5.883], [3.845, 8.242, 6.451], [9.301, 0.424, 6.849], [5.167, 8.576, 10.134], [4.896, 7.31, 9.161], [1.675, 0.043, 9.036], [8.517, 4.153, 8.539], [9.757, 8.275, 7.582], [2.667, 0.768, 8.0], [8.318, 10.023, 10.555], [6.905, 2.286, 11.402], [7.899, 3.445, 11.951], [6.628, 7.547, 6.737], [4.467, 6.119, 10.162], [4.459, 2.08, 13.514], [4.034, 1.955, 10.118], [7.52, 7.787, 12.262], [4.367, 3.67, 6.454], [4.853, 8.778, 11.676], [9.799, 9.865, 11.236], [0.892, 9.8, 13.354], [8.407, 4.928, 11.501], [10.017, 8.449, 15.566], [2.022, 5.938, 6.286], [6.277, 7.185, 8.304], [7.616, 8.594, 10.873], [3.202, 4.806, 6.319], [3.911, 0.792, 6.989], [8.727, 9.536, 7.5], [6.445, 2.653, 9.873], [3.847, 7.892, 8.055], [8.771, 7.882, 16.372], [3.892, 2.138, 6.031], [4.679, 3.568, 8.043], [0.535, 7.675, 8.389], [0.061, 2.708, 6.58], [7.511, 6.185, 12.093], [7.195, 4.681, 6.081], [7.486, 8.92, 6.669], [1.434, 8.998, 8.633], [0.747, 5.16, 5.569], [7.378, 7.288, 15.85], [3.81, 9.864, 6.208], [10.513, 7.082, 9.774], [7.576, 0.795, 11.274], [5.977, 8.245, 12.764], [5.654, 2.345, 12.426], [7.202, 4.192, 7.619], [10.064, 4.243, 6.23], [8.775, 8.386, 13.125], [3.527, 6.15, 11.515], [5.148, 2.332, 8.972], [7.341, 6.294, 6.02], [0.371, 0.977, 8.835], [3.455, 0.947, 11.222], [2.225, 0.127, 10.564], [2.702, 7.331, 5.696], [9.688, 4.899, 7.682], [8.979, 2.593, 8.656], [5.714, 4.137, 5.603], [2.096, 5.634, 11.142], [3.127, 1.701, 12.611], [8.243, 4.942, 9.891], [9.943, 1.676, 7.704], [3.433, 7.892, 11.866], [5.21, 1.019, 7.985], [4.485, 10.315, 11.847], [10.377, 0.261, 23.373], [10.397, 9.012, 19.654], [1.743, 3.856, 17.713], [1.628, 2.654, 21.357], [3.38, 4.071, 21.838], [1.627, 1.409, 22.945], [8.633, 6.653, 22.948], [10.425, 5.044, 17.979], [6.88, 4.072, 21.838], [8.436, 2.794, 19.3], [3.444, 6.632, 19.388], [8.744, 7.676, 19.28], [1.518, 6.365, 17.761], [3.375, -0.092, 18.116], [6.963, 6.608, 18.812], [8.639, 7.903, 21.365], [7.357, 0.715, 16.227], [1.629, 5.182, 21.558], [10.38, 9.317, 21.851], [1.631, 7.903, 21.365], [1.837, 2.534, 19.21], [1.964, 8.985, 17.54], [10.383, 7.95, 23.327], [3.379, 7.952, 23.321], [8.629, 1.406, 22.943], [3.377, 2.704, 23.313], [5.037, 1.316, 17.434], [6.55, 5.32, 16.872], [10.378, 2.702, 23.318], [5.128, -0.067, 21.554], [9.261, 1.64, 17.888], [6.91, 9.06, 19.7], [10.311, 6.402, 19.63], [5.081, 4.087, 17.689], [5.242, 7.674, 19.13], [3.353, 5.288, 17.839], [5.131, 5.186, 21.55], [3.386, 3.875, 19.637], [6.876, 2.703, 23.309], [4.902, 6.629, 17.336], [3.377, 9.32, 21.847], [6.864, -0.14, 17.968], [3.384, 5.509, 23.366], [6.756, 3.834, 19.796], [8.631, -0.07, 21.559], [10.418, 3.584, 19.607], [10.206, 4.279, 16.068], [3.53, 1.346, 19.549], [3.378, 0.263, 23.369], [8.395, 4.208, 17.826], [1.626, -0.069, 21.56], [5.126, 2.659, 21.354], [6.878, 9.32, 21.846], [6.891, 1.386, 19.249], [6.88, 5.509, 23.365], [3.083, 8.252, 14.483], [8.634, 2.654, 21.357], [8.631, 5.182, 21.554], [8.909, 2.694, 16.177], [5.158, 2.65, 19.185], [5.127, 1.409, 22.939], [5.132, 6.656, 22.944], [10.379, 5.507, 23.37], [10.38, 4.069, 21.842], [1.795, 1.163, 17.719], [1.63, 6.654, 22.949], [8.449, 9.039, 17.572], [6.882, 7.951, 23.318], [3.346, 9.156, 19.706], [5.13, 7.908, 21.362], [6.876, 0.263, 23.367], [1.59, 7.8, 19.238], [10.53, -0.063, 16.793], [1.534, 7.381, 15.8], [3.881, 3.291, 14.412], [9.33, 6.734, 17.397], [0.519, 6.289, 11.201], [6.904, 3.271, 15.85], [1.573, 3.141, 15.476], [5.644, 5.584, 15.134], [5.026, 1.048, 14.607], [2.166, 8.585, 13.092], [0.719, 7.672, 12.351], [5.96, 1.754, 15.916], [9.918, 5.175, 11.917], [4.148, 5.012, 14.498], [5.203, 7.889, 15.322], [2.914, 5.38, 15.721], [5.172, 9.228, 17.671], [4.146, 5.558, 12.832]]}, "run_times": ["melt and quench of 2 cells with the learned potential PET-MAD, 64 runs (162 atoms): 1,917 to 4,628 s each on 4 vCPUs (AMD EPYC, Intel Xeon).", "r²SCAN relaxation, 128 runs (162 atoms): 103 to 1,247 s each on 16 vCPUs (AMD EPYC, Intel Xeon).", "HSE06 single point, 4 runs (162 atoms): 404 to 486 s each on 16 vCPUs (AMD EPYC)."]}